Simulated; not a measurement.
{"material": "amorphous Si₀.₉Hf₀.₁O₁.₄₅N₀.₃₆ on 4H-SiC", "family": "amorphous insulators on GaN and silicon carbide", "design": {"channel": "4H-SiC", "host": "Si", "guest": "Hf", "share": 0.1, "nitrogen": 0.2}, "what": "one periodic stack of amorphous Si₀.₉Hf₀.₁O₁.₄₅N₀.₃₆ and 4H-SiC(0001), with two interfaces", "formula": "Hf4C120H24N16O66Si155", "method": "Quenched from the melt with the learned potential PET-MAD, and partly relaxed in r²SCAN with the channel's inner planes held. The barriers use this stack's line-up, HSE06 edges for the channel, and dielectric-dependent PBE0 edges for the vibrating glass. The channel is two mirrored halves, whose backs are capped with hydrogen and face each other across a gap.", "check_against_measurements": {"summary": "Barriers for holes were compared with 18 photoemission values from three groups, mostly of simple oxides on GaN. A change of insulator within one group's values was 0.63 eV off, against 1.03 eV for predicting no change, but among the metal oxides alone it was hardly better than predicting no change. Barriers for electrons failed the same check (1.6 eV off, no better than no change), and oxynitrides, the interface's own dipole and the other properties are unchecked.", "properties": {"barrier for holes": {"bar": "missed, with an error in a change of 0.63 eV, where 0.5 was allowed and predicting no change gives 1.03", "least_change_taken_as_resolved": "0.65 eV"}}, "failed": {"barrier for electrons": "an error in a change of 1.63 eV, against a bar of 0.50 and 1.60 for predicting no change"}}, "known_limit": "Against 12 measured cases on GaN and SiC, ten of this method's conduction edges were within about 0.8 eV, as often high as low. MgO's was about 3 eV too low, and that of an oxide of Al and Ti 1.5 eV too high. So a change in the barrier for electrons between insulators was no better than predicting none.", "caveats": ["By our own rule, a cell is partly crystallised if its cations' strongest Bragg peak is over half a perfect crystal's. Glassy ones have 0.15 to 0.4 of it, and some lie between.", "The hybrid's gaps of these glasses can miss those of real films by about 2 eV either way. Silica's is 9.9 eV against a measured 8.9 (Afanas'ev and Stesmans, 2000), and MgO's barriers on GaN are 2.3 eV for holes and 0.1 for electrons, against a measured 1.2 and 2.8 (Supardan and colleagues, 2019)."], "against_photoemission": "This very pair wasn't compared. In the check's SiO₂ on 4H-SiC, the insulator's conduction edge over the channel's valence edge is 0.13 eV above one group's measured value, and the barrier for holes is 0.88 eV above one group's measured value. Nitrogen moves the valence edge, and this design may miss by another amount.", "quench_ps": 13.8, "partly_crystallised": false, "strongest_bragg_peak_of_the_cations": 0.2, "barriers_ev": {"electrons": 2.689, "holes": 1.758}, "r2scan_gap_at_one_k_point_ev": 0.103, "largest_force_left_ev_angstrom": 0.038, "structure_from_learned_potential": {"lattice_angstrom": [[9.228, 5.328, 0.0], [-9.228, 5.328, 0.0], [0.0, 0.0, 46.688]], "sites_fractional": [["Si", 0.0018, 0.5027, 0.5908], ["Si", 0.1582, 0.8366, 0.5882], ["Si", 0.995, 0.0029, 0.5869], ["Si", 0.1643, 0.3377, 0.5877], ["Si", 0.3343, 0.6759, 0.5881], ["Si", 0.3325, 0.1771, 0.5867], ["Si", 0.5, 0.5074, 0.5858], ["Si", 0.6672, 0.8371, 0.585], ["Si", 0.5021, 0.0018, 0.5884], ["Si", 0.6587, 0.3265, 0.5879], ["Si", 0.8241, 0.6609, 0.5886], ["Si", 0.8298, 0.1689, 0.5859], ["C", 0.1646, 0.6708, 0.5749], ["C", 0.3319, 0.0038, 0.576], ["C", 0.163, 0.1691, 0.574], ["C", 0.3314, 0.505, 0.5743], ["C", 0.4996, 0.8364, 0.5733], ["C", 0.5007, 0.3394, 0.573], ["C", 0.667, 0.6698, 0.5727], ["C", 0.8328, 0.0043, 0.572], ["C", 0.6637, 0.1668, 0.5726], ["C", 0.8314, 0.4977, 0.576], ["C", 0.991, 0.8324, 0.5743], ["C", 0.9985, 0.3374, 0.5743], ["Si", 0.166, 0.667, 0.5339], ["Si", 0.3333, 0.0006, 0.534], ["Si", 0.1657, 0.1671, 0.5332], ["Si", 0.3327, 0.501, 0.5334], ["Si", 0.4997, 0.834, 0.533], ["Si", 0.5006, 0.3344, 0.5329], ["Si", 0.6674, 0.6672, 0.5326], ["Si", 0.8335, 0.0009, 0.5324], ["Si", 0.666, 0.1666, 0.5328], ["Si", 0.8334, 0.4994, 0.5342], ["Si", 0.9977, 0.8326, 0.5335], ["Si", 0.9997, 0.3346, 0.5335], ["C", 0.1667, 0.5, 0.5197], ["C", 0.3333, 0.8333, 0.5197], ["C", 0.1667, 1.0, 0.5197], ["C", 0.3333, 0.3333, 0.5197], ["C", 0.5, 0.6667, 0.5197], ["C", 0.5, 0.1667, 0.5197], ["C", 0.6667, 0.5, 0.5197], ["C", 0.8333, 0.8333, 0.5197], ["C", 0.6667, 1.0, 0.5197], ["C", 0.8333, 0.3333, 0.5197], ["C", 0.0, 0.6667, 0.5197], ["C", 0.0, 0.1667, 0.5197], ["Si", 0.1667, 0.5, 0.4791], ["Si", 0.3333, 0.8333, 0.4791], ["Si", 0.1667, 1.0, 0.4791], ["Si", 0.3333, 0.3333, 0.4791], ["Si", 0.5, 0.6667, 0.4791], ["Si", 0.5, 0.1667, 0.4791], ["Si", 0.6667, 0.5, 0.4791], ["Si", 0.8333, 0.8333, 0.4791], ["Si", 0.6667, 1.0, 0.4791], ["Si", 0.8333, 0.3333, 0.4791], ["Si", 0.0, 0.6667, 0.4791], ["Si", 0.0, 0.1667, 0.4791], ["C", 0.1667, 0.6667, 0.4656], ["C", 0.3333, 0.0, 0.4656], ["C", 0.1667, 0.1667, 0.4656], ["C", 0.3333, 0.5, 0.4656], ["C", 0.5, 0.8333, 0.4656], ["C", 0.5, 0.3333, 0.4656], ["C", 0.6667, 0.6667, 0.4656], ["C", 0.8333, 0.0, 0.4656], ["C", 0.6667, 0.1667, 0.4656], ["C", 0.8333, 0.5, 0.4656], ["C", 0.0, 0.8333, 0.4656], ["C", 0.0, 0.3333, 0.4656], ["Si", 0.1667, 0.6667, 0.4252], ["Si", 0.3333, 0.0, 0.4252], ["Si", 0.1667, 0.1667, 0.4252], ["Si", 0.3333, 0.5, 0.4252], ["Si", 0.5, 0.8333, 0.4252], ["Si", 0.5, 0.3333, 0.4252], ["Si", 0.6667, 0.6667, 0.4252], ["Si", 0.8333, 0.0, 0.4252], ["Si", 0.6667, 0.1667, 0.4252], ["Si", 0.8333, 0.5, 0.4252], ["Si", 0.0, 0.8333, 0.4252], ["Si", 0.0, 0.3333, 0.4252], ["C", 1.0, 0.5, 0.4118], ["C", 0.1667, 0.8333, 0.4118], ["C", 0.0, 0.0, 0.4118], ["C", 0.1667, 0.3333, 0.4118], ["C", 0.3333, 0.6667, 0.4118], ["C", 0.3333, 0.1667, 0.4118], ["C", 0.5, 0.5, 0.4118], ["C", 0.6667, 0.8333, 0.4118], ["C", 0.5, 1.0, 0.4118], ["C", 0.6667, 0.3333, 0.4118], ["C", 0.8333, 0.6667, 0.4118], ["C", 0.8333, 0.1667, 0.4118], ["Si", 1.0, 0.5, 0.3712], ["Si", 0.1667, 0.8333, 0.3712], ["Si", 0.0, 0.0, 0.3712], ["Si", 0.1667, 0.3333, 0.3712], ["Si", 0.3333, 0.6667, 0.3712], ["Si", 0.3333, 0.1667, 0.3712], ["Si", 0.5, 0.5, 0.3712], ["Si", 0.6667, 0.8333, 0.3712], ["Si", 0.5, 1.0, 0.3712], ["Si", 0.6667, 0.3333, 0.3712], ["Si", 0.8333, 0.6667, 0.3712], ["Si", 0.8333, 0.1667, 0.3712], ["C", 0.1667, 0.6667, 0.3577], ["C", 0.3333, 0.0, 0.3577], ["C", 0.1667, 0.1667, 0.3577], ["C", 0.3333, 0.5, 0.3577], ["C", 0.5, 0.8333, 0.3577], ["C", 0.5, 0.3333, 0.3577], ["C", 0.6667, 0.6667, 0.3577], ["C", 0.8333, 0.0, 0.3577], ["C", 0.6667, 0.1667, 0.3577], ["C", 0.8333, 0.5, 0.3577], ["C", 0.0, 0.8333, 0.3577], ["C", 0.0, 0.3333, 0.3577], ["H", 0.1667, 0.6667, 0.3348], ["H", 0.3333, 0.0, 0.3348], ["H", 0.1667, 0.1667, 0.3348], ["H", 0.3333, 0.5, 0.3348], ["H", 0.5, 0.8333, 0.3348], ["H", 0.5, 0.3333, 0.3348], ["H", 0.6667, 0.6667, 0.3348], ["H", 0.8333, 0.0, 0.3348], ["H", 0.6667, 0.1667, 0.3348], ["H", 0.8333, 0.5, 0.3348], ["H", 0.0, 0.8333, 0.3348], ["H", 0.0, 0.3333, 0.3348], ["Si", 0.0021, 0.4996, 0.001], ["Si", 0.1687, 0.8373, 0.0007], ["Si", 0.0092, 0.0072, 0.0023], ["Si", 0.1564, 0.3243, 1.0], ["Si", 0.3276, 0.6658, 0.9986], ["Si", 0.3358, 0.1728, 0.001], ["Si", 0.5, 0.4962, 0.9999], ["Si", 0.6734, 0.836, 0.9989], ["Si", 0.502, 0.0027, 0.9997], ["Si", 0.6586, 0.3289, 0.9991], ["Si", 0.8337, 0.6678, 0.0062], ["Si", 0.8277, 0.1715, 0.0003], ["C", 0.1658, 0.669, 0.0139], ["C", 0.3343, 0.0024, 0.0131], ["C", 0.1703, 0.1703, 0.0156], ["C", 0.3296, 0.4977, 0.0109], ["C", 0.5009, 0.8316, 0.0111], ["C", 0.5012, 0.3355, 0.0151], ["C", 0.6658, 0.667, 0.0133], ["C", 0.8366, 0.0048, 0.0124], ["C", 0.6637, 0.168, 0.0148], ["C", 0.8319, 0.4986, 0.0119], ["C", 0.0003, 0.8347, 0.014], ["C", 0.997, 0.3331, 0.0143], ["Si", 0.1672, 0.6672, 0.0542], ["Si", 0.3342, 0.0008, 0.0538], ["Si", 0.1677, 0.1681, 0.055], ["Si", 0.3322, 0.4991, 0.0531], ["Si", 0.5001, 0.833, 0.0531], ["Si", 0.5, 0.3331, 0.0545], ["Si", 0.666, 0.6666, 0.0545], ["Si", 0.8336, 0.0015, 0.0537], ["Si", 0.6657, 0.1669, 0.0543], ["Si", 0.8326, 0.4988, 0.0542], ["Si", 0.0003, 0.8337, 0.055], ["Si", 0.9996, 0.333, 0.0543], ["C", 0.1667, 0.5, 0.0673], ["C", 0.3333, 0.8333, 0.0673], ["C", 0.1667, 1.0, 0.0673], ["C", 0.3333, 0.3333, 0.0673], ["C", 0.5, 0.6667, 0.0673], ["C", 0.5, 0.1667, 0.0673], ["C", 0.6667, 0.5, 0.0673], ["C", 0.8333, 0.8333, 0.0673], ["C", 0.6667, 1.0, 0.0673], ["C", 0.8333, 0.3333, 0.0673], ["C", 0.0, 0.6667, 0.0673], ["C", 0.0, 0.1667, 0.0673], ["Si", 0.1667, 0.5, 0.1079], ["Si", 0.3333, 0.8333, 0.1079], ["Si", 0.1667, 1.0, 0.1079], ["Si", 0.3333, 0.3333, 0.1079], ["Si", 0.5, 0.6667, 0.1079], ["Si", 0.5, 0.1667, 0.1079], ["Si", 0.6667, 0.5, 0.1079], ["Si", 0.8333, 0.8333, 0.1079], ["Si", 0.6667, 1.0, 0.1079], ["Si", 0.8333, 0.3333, 0.1079], ["Si", 0.0, 0.6667, 0.1079], ["Si", 0.0, 0.1667, 0.1079], ["C", 0.1667, 0.6667, 0.1214], ["C", 0.3333, 0.0, 0.1214], ["C", 0.1667, 0.1667, 0.1214], ["C", 0.3333, 0.5, 0.1214], ["C", 0.5, 0.8333, 0.1214], ["C", 0.5, 0.3333, 0.1214], ["C", 0.6667, 0.6667, 0.1214], ["C", 0.8333, 0.0, 0.1214], ["C", 0.6667, 0.1667, 0.1214], ["C", 0.8333, 0.5, 0.1214], ["C", 0.0, 0.8333, 0.1214], ["C", 0.0, 0.3333, 0.1214], ["Si", 0.1667, 0.6667, 0.1618], ["Si", 0.3333, 0.0, 0.1618], ["Si", 0.1667, 0.1667, 0.1618], ["Si", 0.3333, 0.5, 0.1618], ["Si", 0.5, 0.8333, 0.1618], ["Si", 0.5, 0.3333, 0.1618], ["Si", 0.6667, 0.6667, 0.1618], ["Si", 0.8333, 0.0, 0.1618], ["Si", 0.6667, 0.1667, 0.1618], ["Si", 0.8333, 0.5, 0.1618], ["Si", 0.0, 0.8333, 0.1618], ["Si", 0.0, 0.3333, 0.1618], ["C", 1.0, 0.5, 0.1752], ["C", 0.1667, 0.8333, 0.1752], ["C", 0.0, 0.0, 0.1752], ["C", 0.1667, 0.3333, 0.1752], ["C", 0.3333, 0.6667, 0.1752], ["C", 0.3333, 0.1667, 0.1752], ["C", 0.5, 0.5, 0.1752], ["C", 0.6667, 0.8333, 0.1752], ["C", 0.5, 1.0, 0.1752], ["C", 0.6667, 0.3333, 0.1752], ["C", 0.8333, 0.6667, 0.1752], ["C", 0.8333, 0.1667, 0.1752], ["Si", 1.0, 0.5, 0.2157], ["Si", 0.1667, 0.8333, 0.2157], ["Si", 0.0, 0.0, 0.2157], ["Si", 0.1667, 0.3333, 0.2157], ["Si", 0.3333, 0.6667, 0.2157], ["Si", 0.3333, 0.1667, 0.2157], ["Si", 0.5, 0.5, 0.2157], ["Si", 0.6667, 0.8333, 0.2157], ["Si", 0.5, 1.0, 0.2157], ["Si", 0.6667, 0.3333, 0.2157], ["Si", 0.8333, 0.6667, 0.2157], ["Si", 0.8333, 0.1667, 0.2157], ["C", 0.1667, 0.6667, 0.2292], ["C", 0.3333, 0.0, 0.2292], ["C", 0.1667, 0.1667, 0.2292], ["C", 0.3333, 0.5, 0.2292], ["C", 0.5, 0.8333, 0.2292], ["C", 0.5, 0.3333, 0.2292], ["C", 0.6667, 0.6667, 0.2292], ["C", 0.8333, 0.0, 0.2292], ["C", 0.6667, 0.1667, 0.2292], ["C", 0.8333, 0.5, 0.2292], ["C", 0.0, 0.8333, 0.2292], ["C", 0.0, 0.3333, 0.2292], ["H", 0.1667, 0.6667, 0.2521], ["H", 0.3333, 0.0, 0.2521], ["H", 0.1667, 0.1667, 0.2521], ["H", 0.3333, 0.5, 0.2521], ["H", 0.5, 0.8333, 0.2521], ["H", 0.5, 0.3333, 0.2521], ["H", 0.6667, 0.6667, 0.2521], ["H", 0.8333, 0.0, 0.2521], ["H", 0.6667, 0.1667, 0.2521], ["H", 0.8333, 0.5, 0.2521], ["H", 0.0, 0.8333, 0.2521], ["H", 0.0, 0.3333, 0.2521], ["Si", 0.4906, 0.3328, 0.9484], ["Si", 0.5552, 0.0182, 0.8258], ["N", 0.4014, 0.4798, 0.7689], ["N", 0.6275, 0.2844, 0.6243], ["Si", 0.1832, 0.9536, 0.8785], ["Si", 0.0538, 0.9648, 0.7145], ["O", 0.6001, 0.8887, 0.8879], ["N", 0.5375, 0.4044, 0.6643], ["O", 0.5219, 0.0183, 0.9651], ["Si", 0.6656, 0.154, 0.6391], ["N", 0.6592, 0.1508, 0.9142], ["Si", 0.6565, 0.1654, 0.9491], ["O", 0.657, 0.0125, 0.8013], ["N", 0.2759, 0.6172, 0.8667], ["N", 0.1415, 0.7032, 0.8271], ["O", 0.2585, 0.59, 0.729], ["O", 0.3342, 0.2542, 0.8112], ["O", 0.2942, 0.6587, 0.9638], ["Si", 0.4715, 0.2538, 0.6425], ["O", 0.8999, 0.027, 0.9317], ["Hf", 0.8163, 0.5645, 0.7229], ["O", 0.7635, 0.559, 0.766], ["O", 0.4545, 0.6292, 0.9092], ["O", 0.1949, 0.9635, 0.804], ["O", 0.4912, 0.78, 0.6736], ["N", 0.684, 0.162, 0.6747], ["O", 0.0617, 0.8816, 0.8538], ["O", 0.6657, 0.8239, 0.7143], ["O", 0.0021, 0.3502, 0.7309], ["Si", 0.0698, 0.8042, 0.9371], ["O", 0.1621, 0.3505, 0.6224], ["O", 0.7975, 0.6295, 0.625], ["O", 0.1231, 0.8337, 0.622], ["N", 0.4061, 0.193, 0.767], ["Si", 0.6366, 0.053, 0.8873], ["O", 0.0113, 0.4952, 0.9662], ["N", 0.6337, 0.3081, 0.9622], ["O", 0.5076, 0.7869, 0.7649], ["O", 0.789, 0.9704, 0.6675], ["Si", 0.0604, 0.142, 0.9449], ["O", 0.6154, 0.6688, 0.862], ["O", 0.7897, 0.9184, 0.7656], ["Si", 0.3476, 0.1332, 0.7326], ["O", 0.1135, 0.4319, 0.8268], ["O", 0.1381, 0.9503, 0.6869], ["Si", 0.5836, 0.6226, 0.8285], ["O", 0.2704, 0.1283, 0.8751], ["O", 0.394, 0.1035, 0.6602], ["O", 0.7015, 0.8271, 0.9648], ["O", 0.7343, 0.7666, 0.9109], ["Si", 0.1004, 0.4203, 0.6458], ["Si", 0.8237, 0.0016, 0.6331], ["Hf", 0.4496, 0.6215, 0.7381], ["O", 0.235, 0.542, 0.6653], ["O", 0.6881, 0.8512, 0.6199], ["Hf", 0.0354, 0.6848, 0.6525], ["O", 0.111, 0.2841, 0.966], ["O", 0.285, 0.8798, 0.8742], ["O", 0.6617, 0.5314, 0.8191], ["O", 0.5739, 0.5469, 0.7158], ["Si", 0.39, 0.335, 0.7797], ["N", 0.8121, 0.1496, 0.623], ["O", 0.5178, 0.4835, 0.9656], ["Si", 0.3051, 0.2593, 0.8975], ["O", 0.3643, 0.2711, 0.7134], ["N", 0.0213, 0.5095, 0.6283], ["Si", 0.2608, 0.4808, 0.8444], ["O", 0.9056, 0.8083, 0.7273], ["O", 0.5184, 0.533, 0.6204], ["O", 0.8887, 0.6209, 0.6823], ["O", 0.0525, 0.0229, 0.9686], ["O", 0.0029, 0.3002, 0.6687], ["N", 0.4178, 0.0482, 0.7125], ["Si", 0.3361, 0.7128, 0.6572], ["Si", 0.6459, 0.8718, 0.7847], ["O", 0.4387, 0.8523, 0.8347], ["Si", 0.8195, 0.9043, 0.7323], ["Si", 0.0603, 0.5354, 0.8087], ["Si", 0.2834, 0.7643, 0.8507], ["O", 0.3467, 0.2012, 0.9666], ["O", 0.3406, 0.2206, 0.6205], ["Si", 0.6535, 0.816, 0.6786], ["O", 0.1732, 0.4852, 0.9207], ["N", 0.9549, 0.051, 0.716], ["Si", 0.6406, 0.5627, 0.6444], ["O", 0.2703, 0.39, 0.8768], ["O", 0.3511, 0.7054, 0.6225], ["O", 0.8035, 0.182, 0.966], ["O", 0.645, 0.7684, 0.8105], ["O", 0.4062, 0.5219, 0.8278], ["N", 0.648, 0.3456, 0.715], ["O", 0.167, 0.8469, 0.9661], ["Si", 0.3459, 0.1119, 0.8001], ["O", 0.9731, 0.01, 0.6223], ["O", 0.9069, 0.768, 0.9474], ["Si", 0.1457, 0.5805, 0.9442], ["Si", 0.6105, 0.1694, 0.7065], ["Si", 0.305, 0.9688, 0.6819], ["Si", 0.8156, 0.8532, 0.939], ["Si", 0.6007, 0.7373, 0.8912], ["O", 0.6805, 0.6924, 0.6666], ["Si", 0.2947, 0.5387, 0.8964], ["O", 0.0948, 0.6751, 0.9253], ["O", 0.8876, 0.4851, 0.8096], ["O", 0.9223, 0.7442, 0.8072], ["Si", 0.8056, 0.575, 0.7986], ["O", 0.0055, 0.5948, 0.7336], ["O", 0.5257, 0.0067, 0.6234], ["Hf", 0.8884, 0.197, 0.7026], ["O", 0.1132, 0.5335, 0.777], ["O", 0.1185, 0.9195, 0.9112], ["N", 0.4576, 0.3341, 0.9143], ["O", 0.1763, 0.0225, 0.7392], ["Si", 0.5268, 0.3902, 0.7013], ["O", 0.7089, 0.1308, 0.7275], ["O", 0.471, 0.1021, 0.8174], ["N", 0.2504, 0.7981, 0.6704], ["Si", 0.0775, 0.8234, 0.822], ["O", 0.646, 0.1025, 0.8549], ["O", 0.1617, 0.2017, 0.9176], ["Si", 0.0952, 0.515, 0.7414]]}, "structure_after_r2scan": {"lattice_angstrom": [[9.228, 5.328, 0.0], [-9.228, 5.328, 0.0], [0.0, 0.0, 46.688]], "sites_fractional": [["Si", 0.0032, 0.4997, 0.5902], ["Si", 0.1582, 0.8327, 0.5878], ["Si", 0.9956, 1.0, 0.5865], ["Si", 0.1644, 0.3342, 0.5871], ["Si", 0.3358, 0.6724, 0.5875], ["Si", 0.3328, 0.1738, 0.5864], ["Si", 0.5004, 0.5038, 0.5857], ["Si", 0.6674, 0.8339, 0.5847], ["Si", 0.5017, 0.9985, 0.5876], ["Si", 0.6591, 0.3235, 0.5875], ["Si", 0.8247, 0.6578, 0.5883], ["Si", 0.8303, 0.1654, 0.5854], ["C", 0.166, 0.6683, 0.5747], ["C", 0.3316, 0.001, 0.5757], ["C", 0.1637, 0.1665, 0.5738], ["C", 0.3319, 0.5018, 0.5742], ["C", 0.5001, 0.8337, 0.5729], ["C", 0.5008, 0.3365, 0.5728], ["C", 0.6669, 0.6669, 0.5726], ["C", 0.833, 0.0011, 0.5717], ["C", 0.6644, 0.1644, 0.5722], ["C", 0.8321, 0.4952, 0.5758], ["C", 0.9916, 0.8301, 0.5741], ["C", 0.9988, 0.3342, 0.5739], ["Si", 0.1662, 0.6666, 0.5339], ["Si", 0.3332, 0.9999, 0.534], ["Si", 0.1658, 0.1665, 0.5332], ["Si", 0.3329, 0.5004, 0.5334], ["Si", 0.4999, 0.8336, 0.5329], ["Si", 0.5008, 0.3341, 0.5329], ["Si", 0.6674, 0.6667, 0.5327], ["Si", 0.8335, 0.0003, 0.5323], ["Si", 0.6663, 0.1663, 0.5327], ["Si", 0.8335, 0.4989, 0.5342], ["Si", 0.9975, 0.8321, 0.5335], ["Si", 0.9997, 0.334, 0.5334], ["C", 0.1667, 0.5, 0.5197], ["C", 0.3333, 0.8333, 0.5197], ["C", 0.1667, 1.0, 0.5197], ["C", 0.3333, 0.3333, 0.5197], ["C", 0.5, 0.6667, 0.5197], ["C", 0.5, 0.1667, 0.5197], ["C", 0.6667, 0.5, 0.5197], ["C", 0.8333, 0.8333, 0.5197], ["C", 0.6667, 1.0, 0.5197], ["C", 0.8333, 0.3333, 0.5197], ["C", 0.0, 0.6667, 0.5197], ["C", 0.0, 0.1667, 0.5197], ["Si", 0.1667, 0.5, 0.4791], ["Si", 0.3333, 0.8333, 0.4791], ["Si", 0.1667, 1.0, 0.4791], ["Si", 0.3333, 0.3333, 0.4791], ["Si", 0.5, 0.6667, 0.4791], ["Si", 0.5, 0.1667, 0.4791], ["Si", 0.6667, 0.5, 0.4791], ["Si", 0.8333, 0.8333, 0.4791], ["Si", 0.6667, 1.0, 0.4791], ["Si", 0.8333, 0.3333, 0.4791], ["Si", 0.0, 0.6667, 0.4791], ["Si", 0.0, 0.1667, 0.4791], ["C", 0.1667, 0.6667, 0.4656], ["C", 0.3333, 0.0, 0.4656], ["C", 0.1667, 0.1667, 0.4656], ["C", 0.3333, 0.5, 0.4656], ["C", 0.5, 0.8333, 0.4656], ["C", 0.5, 0.3333, 0.4656], ["C", 0.6667, 0.6667, 0.4656], ["C", 0.8333, 0.0, 0.4656], ["C", 0.6667, 0.1667, 0.4656], ["C", 0.8333, 0.5, 0.4656], ["C", 0.0, 0.8333, 0.4656], ["C", 0.0, 0.3333, 0.4656], ["Si", 0.1667, 0.6667, 0.4252], ["Si", 0.3333, 0.0, 0.4252], ["Si", 0.1667, 0.1667, 0.4252], ["Si", 0.3333, 0.5, 0.4252], ["Si", 0.5, 0.8333, 0.4252], ["Si", 0.5, 0.3333, 0.4252], ["Si", 0.6667, 0.6667, 0.4252], ["Si", 0.8333, 0.0, 0.4252], ["Si", 0.6667, 0.1667, 0.4252], ["Si", 0.8333, 0.5, 0.4252], ["Si", 0.0, 0.8333, 0.4252], ["Si", 0.0, 0.3333, 0.4252], ["C", 1.0, 0.5, 0.4118], ["C", 0.1667, 0.8333, 0.4118], ["C", 0.0, 0.0, 0.4118], ["C", 0.1667, 0.3333, 0.4118], ["C", 0.3333, 0.6667, 0.4118], ["C", 0.3333, 0.1667, 0.4118], ["C", 0.5, 0.5, 0.4118], ["C", 0.6667, 0.8333, 0.4118], ["C", 0.5, 1.0, 0.4118], ["C", 0.6667, 0.3333, 0.4118], ["C", 0.8333, 0.6667, 0.4118], ["C", 0.8333, 0.1667, 0.4118], ["Si", 1.0, 0.5, 0.3712], ["Si", 0.1667, 0.8333, 0.3712], ["Si", 0.0, 0.0, 0.3712], ["Si", 0.1667, 0.3333, 0.3712], ["Si", 0.3333, 0.6667, 0.3712], ["Si", 0.3333, 0.1667, 0.3712], ["Si", 0.5, 0.5, 0.3712], ["Si", 0.6667, 0.8333, 0.3712], ["Si", 0.5, 1.0, 0.3712], ["Si", 0.6667, 0.3333, 0.3712], ["Si", 0.8333, 0.6667, 0.3712], ["Si", 0.8333, 0.1667, 0.3712], ["C", 0.1667, 0.6667, 0.3577], ["C", 0.3333, 0.0, 0.3577], ["C", 0.1667, 0.1667, 0.3577], ["C", 0.3333, 0.5, 0.3577], ["C", 0.5, 0.8333, 0.3577], ["C", 0.5, 0.3333, 0.3577], ["C", 0.6667, 0.6667, 0.3577], ["C", 0.8333, 0.0, 0.3577], ["C", 0.6667, 0.1667, 0.3577], ["C", 0.8333, 0.5, 0.3577], ["C", 0.0, 0.8333, 0.3577], ["C", 0.0, 0.3333, 0.3577], ["H", 0.1667, 0.6667, 0.3348], ["H", 0.3333, 0.0, 0.3348], ["H", 0.1667, 0.1667, 0.3348], ["H", 0.3333, 0.5, 0.3348], ["H", 0.5, 0.8333, 0.3348], ["H", 0.5, 0.3333, 0.3348], ["H", 0.6667, 0.6667, 0.3348], ["H", 0.8333, 0.0, 0.3348], ["H", 0.6667, 0.1667, 0.3348], ["H", 0.8333, 0.5, 0.3348], ["H", 0.0, 0.8333, 0.3348], ["H", 0.0, 0.3333, 0.3348], ["Si", 0.0031, 0.4975, 0.0005], ["Si", 0.1697, 0.8358, 0.0003], ["Si", 0.0095, 0.005, 0.0021], ["Si", 0.1571, 0.3226, 0.9995], ["Si", 0.3288, 0.6642, 0.9982], ["Si", 0.3364, 0.171, 0.0005], ["Si", 0.5011, 0.4945, 0.9993], ["Si", 0.6745, 0.8337, 0.9986], ["Si", 0.5026, 0.0005, 0.9992], ["Si", 0.66, 0.3268, 0.9987], ["Si", 0.8345, 0.6665, 0.005], ["Si", 0.8287, 0.169, 0.0001], ["C", 0.1668, 0.6676, 0.0136], ["C", 0.3353, 0.001, 0.0128], ["C", 0.1708, 0.1688, 0.0153], ["C", 0.3306, 0.4962, 0.0106], ["C", 0.5017, 0.83, 0.0109], ["C", 0.5019, 0.3337, 0.0148], ["C", 0.666, 0.6651, 0.0132], ["C", 0.837, 0.0027, 0.0124], ["C", 0.6645, 0.1658, 0.0146], ["C", 0.8329, 0.4969, 0.0116], ["C", 0.0015, 0.8334, 0.0139], ["C", 0.9978, 0.3313, 0.0141], ["Si", 0.1672, 0.6669, 0.0539], ["Si", 0.3344, 0.0006, 0.0536], ["Si", 0.1678, 0.1679, 0.0547], ["Si", 0.3323, 0.4986, 0.0528], ["Si", 0.5003, 0.8326, 0.0529], ["Si", 0.5002, 0.3328, 0.0542], ["Si", 0.6662, 0.6661, 0.0542], ["Si", 0.8337, 0.001, 0.0535], ["Si", 0.6657, 0.1666, 0.0541], ["Si", 0.8327, 0.4989, 0.0539], ["Si", 0.0004, 0.8333, 0.0547], ["Si", 0.9997, 0.3327, 0.0541], ["C", 0.1667, 0.5, 0.0673], ["C", 0.3333, 0.8333, 0.0673], ["C", 0.1667, 1.0, 0.0673], ["C", 0.3333, 0.3333, 0.0673], ["C", 0.5, 0.6667, 0.0673], ["C", 0.5, 0.1667, 0.0673], ["C", 0.6667, 0.5, 0.0673], ["C", 0.8333, 0.8333, 0.0673], ["C", 0.6667, 1.0, 0.0673], ["C", 0.8333, 0.3333, 0.0673], ["C", 0.0, 0.6667, 0.0673], ["C", 0.0, 0.1667, 0.0673], ["Si", 0.1667, 0.5, 0.1079], ["Si", 0.3333, 0.8333, 0.1079], ["Si", 0.1667, 1.0, 0.1079], ["Si", 0.3333, 0.3333, 0.1079], ["Si", 0.5, 0.6667, 0.1079], ["Si", 0.5, 0.1667, 0.1079], ["Si", 0.6667, 0.5, 0.1079], ["Si", 0.8333, 0.8333, 0.1079], ["Si", 0.6667, 1.0, 0.1079], ["Si", 0.8333, 0.3333, 0.1079], ["Si", 0.0, 0.6667, 0.1079], ["Si", 0.0, 0.1667, 0.1079], ["C", 0.1667, 0.6667, 0.1214], ["C", 0.3333, 0.0, 0.1214], ["C", 0.1667, 0.1667, 0.1214], ["C", 0.3333, 0.5, 0.1214], ["C", 0.5, 0.8333, 0.1214], ["C", 0.5, 0.3333, 0.1214], ["C", 0.6667, 0.6667, 0.1214], ["C", 0.8333, 0.0, 0.1214], ["C", 0.6667, 0.1667, 0.1214], ["C", 0.8333, 0.5, 0.1214], ["C", 0.0, 0.8333, 0.1214], ["C", 0.0, 0.3333, 0.1214], ["Si", 0.1667, 0.6667, 0.1618], ["Si", 0.3333, 0.0, 0.1618], ["Si", 0.1667, 0.1667, 0.1618], ["Si", 0.3333, 0.5, 0.1618], ["Si", 0.5, 0.8333, 0.1618], ["Si", 0.5, 0.3333, 0.1618], ["Si", 0.6667, 0.6667, 0.1618], ["Si", 0.8333, 0.0, 0.1618], ["Si", 0.6667, 0.1667, 0.1618], ["Si", 0.8333, 0.5, 0.1618], ["Si", 0.0, 0.8333, 0.1618], ["Si", 0.0, 0.3333, 0.1618], ["C", 1.0, 0.5, 0.1752], ["C", 0.1667, 0.8333, 0.1752], ["C", 0.0, 0.0, 0.1752], ["C", 0.1667, 0.3333, 0.1752], ["C", 0.3333, 0.6667, 0.1752], ["C", 0.3333, 0.1667, 0.1752], ["C", 0.5, 0.5, 0.1752], ["C", 0.6667, 0.8333, 0.1752], ["C", 0.5, 1.0, 0.1752], ["C", 0.6667, 0.3333, 0.1752], ["C", 0.8333, 0.6667, 0.1752], ["C", 0.8333, 0.1667, 0.1752], ["Si", 1.0, 0.5, 0.2157], ["Si", 0.1667, 0.8333, 0.2157], ["Si", 0.0, 0.0, 0.2157], ["Si", 0.1667, 0.3333, 0.2157], ["Si", 0.3333, 0.6667, 0.2157], ["Si", 0.3333, 0.1667, 0.2157], ["Si", 0.5, 0.5, 0.2157], ["Si", 0.6667, 0.8333, 0.2157], ["Si", 0.5, 1.0, 0.2157], ["Si", 0.6667, 0.3333, 0.2157], ["Si", 0.8333, 0.6667, 0.2157], ["Si", 0.8333, 0.1667, 0.2157], ["C", 0.1667, 0.6667, 0.2292], ["C", 0.3333, 0.0, 0.2292], ["C", 0.1667, 0.1667, 0.2292], ["C", 0.3333, 0.5, 0.2292], ["C", 0.5, 0.8333, 0.2292], ["C", 0.5, 0.3333, 0.2292], ["C", 0.6667, 0.6667, 0.2292], ["C", 0.8333, 0.0, 0.2292], ["C", 0.6667, 0.1667, 0.2292], ["C", 0.8333, 0.5, 0.2292], ["C", 0.0, 0.8333, 0.2292], ["C", 0.0, 0.3333, 0.2292], ["H", 0.1667, 0.6667, 0.2521], ["H", 0.3333, 0.0, 0.2521], ["H", 0.1667, 0.1667, 0.2521], ["H", 0.3333, 0.5, 0.2521], ["H", 0.5, 0.8333, 0.2521], ["H", 0.5, 0.3333, 0.2521], ["H", 0.6667, 0.6667, 0.2521], ["H", 0.8333, 0.0, 0.2521], ["H", 0.6667, 0.1667, 0.2521], ["H", 0.8333, 0.5, 0.2521], ["H", 0.0, 0.8333, 0.2521], ["H", 0.0, 0.3333, 0.2521], ["Si", 0.4934, 0.329, 0.9483], ["Si", 0.5709, 0.0064, 0.826], ["N", 0.4115, 0.4662, 0.7696], ["N", 0.6257, 0.2771, 0.6237], ["Si", 0.19, 0.9439, 0.8779], ["Si", 0.06, 0.9491, 0.7145], ["O", 0.6031, 0.8776, 0.8887], ["N", 0.5395, 0.3974, 0.6642], ["O", 0.5231, 0.0139, 0.9646], ["Si", 0.6649, 0.147, 0.6383], ["N", 0.6658, 0.1451, 0.9141], ["Si", 0.659, 0.1606, 0.9489], ["O", 0.6743, 0.9985, 0.8021], ["N", 0.29, 0.609, 0.8667], ["N", 0.1549, 0.6912, 0.8268], ["O", 0.2674, 0.5713, 0.7291], ["O", 0.3507, 0.2402, 0.8117], ["O", 0.2981, 0.6574, 0.9633], ["Si", 0.4709, 0.2464, 0.6425], ["O", 0.9041, 0.0229, 0.9307], ["Hf", 0.8244, 0.5483, 0.7231], ["O", 0.7729, 0.5377, 0.7666], ["O", 0.4625, 0.6179, 0.9098], ["O", 0.2118, 0.9495, 0.8034], ["O", 0.4962, 0.7682, 0.6732], ["N", 0.684, 0.1491, 0.6737], ["O", 0.0722, 0.8721, 0.8525], ["O", 0.6727, 0.8121, 0.7144], ["O", 0.0178, 0.3253, 0.7319], ["Si", 0.0735, 0.7985, 0.9367], ["O", 0.1583, 0.341, 0.6218], ["O", 0.7976, 0.6228, 0.6244], ["O", 0.1199, 0.8226, 0.6216], ["N", 0.4151, 0.1801, 0.7665], ["Si", 0.6434, 0.0431, 0.8879], ["O", 0.0149, 0.4915, 0.9658], ["N", 0.6348, 0.3027, 0.9618], ["O", 0.518, 0.7752, 0.7655], ["O", 0.7913, 0.9638, 0.6674], ["Si", 0.063, 0.1386, 0.9447], ["O", 0.6263, 0.6627, 0.8624], ["O", 0.7995, 0.9028, 0.7654], ["Si", 0.3551, 0.1208, 0.7322], ["O", 0.1274, 0.4197, 0.8271], ["O", 0.1412, 0.9335, 0.6866], ["Si", 0.5962, 0.6087, 0.8293], ["O", 0.2749, 0.119, 0.8751], ["O", 0.3935, 0.0956, 0.6599], ["O", 0.7052, 0.8254, 0.9644], ["O", 0.7437, 0.7617, 0.9109], ["Si", 0.0993, 0.4117, 0.6454], ["Si", 0.8244, 0.9969, 0.633], ["Hf", 0.4586, 0.6078, 0.7391], ["O", 0.2369, 0.5324, 0.6644], ["O", 0.6898, 0.8472, 0.6196], ["Hf", 0.0409, 0.6782, 0.6526], ["O", 0.1127, 0.2811, 0.9653], ["O", 0.2946, 0.8729, 0.8737], ["O", 0.6769, 0.5197, 0.8203], ["O", 0.5822, 0.5356, 0.7163], ["Si", 0.4012, 0.3216, 0.7802], ["N", 0.8113, 0.1431, 0.6223], ["O", 0.5209, 0.4807, 0.9651], ["Si", 0.309, 0.2494, 0.8975], ["O", 0.371, 0.2591, 0.7133], ["N", 0.0241, 0.5043, 0.6278], ["Si", 0.274, 0.4712, 0.845], ["O", 0.9129, 0.7922, 0.7276], ["O", 0.52, 0.5262, 0.6204], ["O", 0.8924, 0.6098, 0.6824], ["O", 0.0527, 0.019, 0.9682], ["O", 0.0031, 0.2921, 0.6687], ["N", 0.4244, 0.0366, 0.7118], ["Si", 0.3416, 0.7028, 0.6566], ["Si", 0.6575, 0.8566, 0.7852], ["O", 0.4506, 0.842, 0.8347], ["Si", 0.827, 0.8886, 0.7322], ["Si", 0.0722, 0.5216, 0.8092], ["Si", 0.2954, 0.7553, 0.8507], ["O", 0.3475, 0.1985, 0.9661], ["O", 0.3415, 0.2149, 0.6203], ["Si", 0.6588, 0.8075, 0.6789], ["O", 0.1788, 0.4809, 0.9206], ["N", 0.9598, 0.0326, 0.7149], ["Si", 0.6425, 0.5553, 0.6443], ["O", 0.2771, 0.3801, 0.8773], ["O", 0.3565, 0.6978, 0.6219], ["O", 0.8058, 0.1775, 0.9657], ["O", 0.657, 0.7499, 0.8099], ["O", 0.4187, 0.5075, 0.8286], ["N", 0.6553, 0.3332, 0.7135], ["O", 0.1716, 0.8454, 0.9655], ["Si", 0.3617, 0.0989, 0.7997], ["O", 0.9732, 0.0059, 0.6217], ["O", 0.9119, 0.764, 0.9474], ["Si", 0.1498, 0.5759, 0.944], ["Si", 0.6162, 0.1564, 0.7059], ["Si", 0.3112, 0.9588, 0.6815], ["Si", 0.821, 0.85, 0.9391], ["Si", 0.6073, 0.7276, 0.8917], ["O", 0.6872, 0.6859, 0.6664], ["Si", 0.3028, 0.5304, 0.8969], ["O", 0.0992, 0.6699, 0.9249], ["O", 0.8995, 0.4697, 0.8103], ["O", 0.9381, 0.7304, 0.8055], ["Si", 0.8179, 0.5592, 0.7992], ["O", 0.0088, 0.5632, 0.7316], ["O", 0.5254, 0.0012, 0.6224], ["Hf", 0.8964, 0.1824, 0.7025], ["O", 0.121, 0.5179, 0.777], ["O", 0.1209, 0.9098, 0.9102], ["N", 0.4626, 0.3282, 0.914], ["O", 0.1838, 0.0093, 0.7388], ["Si", 0.5328, 0.3798, 0.7011], ["O", 0.7161, 0.1172, 0.7264], ["O", 0.4913, 0.0919, 0.8156], ["N", 0.2581, 0.7906, 0.669], ["Si", 0.0909, 0.8107, 0.8213], ["O", 0.6596, 0.0909, 0.8551], ["O", 0.1651, 0.1932, 0.9174], ["Si", 0.1037, 0.4916, 0.7418]]}, "definitions": "The barrier for holes is the channel's valence edge less the insulator's, and that for electrons is the insulator's conduction edge less the channel's. By our own rule, the glass's valence edge passes over one filled level for every 20 anions, which in oxides usually puts it 0.2 to 0.7 eV under the highest, and with nitrogen can put it further. Its conduction edge passes over up to as many empty levels that are spread over fewer than ten atoms.", "run_times": ["r²SCAN and HSE06 on the channel's crystal (8 atoms): 8 s on 16 vCPUs (Intel Xeon).", "melt, quench and vibrations of the glass with PET-MAD, 6 runs (113 atoms): 2,670 to 3,103 s each on 4 vCPUs (AMD EPYC).", "r²SCAN relaxation of the glass in the DFT code, 6 runs (113 atoms): 217 to 506 s each on 16 vCPUs (Intel Xeon).", "levels of the glass in the DFT code, once with HSE06 and twice with dielectric-dependent PBE0, 6 runs (113 atoms): 261 to 676 s each on 16 vCPUs (Intel Xeon).", "melt and quench of the insulator on the channel with PET-MAD, 10 runs (289 atoms): 1,515 to 3,102 s each on 16 vCPUs (AMD EPYC).", "r²SCAN relaxation of the stack in the DFT code, 10 runs (385 atoms): 220 to 1,001 s each on 16 vCPUs (Intel Xeon)."]}